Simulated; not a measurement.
{"formula": "BaZnS2", "space_group": "Pnma", "property": "infrared spectrum", "method": {"name": "r²SCAN+rVV10, from the harmonic vibrations at Γ and the Born charges, with the response to a field in r²SCAN", "program": "dft", "known_error": "In our tests of r²SCAN on 200 measured infrared and Raman lines of 41 crystals, half of the frequencies were within 1.6% and nine in ten within 7%, soft ones worst, but no intensity was compared with a measurement."}, "notes": ["By symmetry, the optical modes are 8Ag + 4B1g + 8B2g + 4B3g, seen in Raman spectra alone; 7B1u + 3B2u + 7B3u, seen in infrared spectra alone; and 4Au, seen in neither.", "Only a few kinds of bond are examined in naming a mode's motion, so it may also stretch others.", "The lines are at their harmonic, transverse frequencies. Stability away from Γ wasn't calculated. Intensities are areas, averaged over directions and for a mole of the formula as it's written. A relative one has the largest as 100, and is null where symmetry forbids the line. Brackets give the direction of the field that is absorbed. Only the main shares of the kinetic energy are given.", "The remaining notes are on the crystal's structure and ground state.", "The gap in r²SCAN+rVV10 is typically 20 to 30% too narrow, by our tests."], "caution": "Some of these results are doubtful; see the notes after them.", "structure": {"cell": {"a": 7.008, "b": 4.023, "c": 13.862}, "sites": [["Ba", "4c", 0.2316, 0.25, 0.1272], ["Zn", "4c", 0.2569, 0.25, 0.8617], ["S", "4c", 0.0125, 0.25, 0.7454], ["S", "4c", 0.2553, 0.25, 0.4494]], "relaxed_in": "r²SCAN+rVV10", "starting_structure": "a calculated one from the Open Quantum Materials Database"}, "values": {"infrared_active_lines": 17, "strongest_line_cm-1": 212, "its_intensity_km_per_mol": 344, "total_intensity_km_per_mol": 1455, "highest_polar_longitudinal_frequency_cm-1": 388, "lines": [{"frequency_cm-1": 17, "symmetry": "Ag", "relative_intensity": null, "raman_active": true, "kinetic_energy": "Ba 78%"}, {"frequency_cm-1": 29, "symmetry": "B3u (∥ a)", "relative_intensity": 18, "raman_active": false, "kinetic_energy": "S 60%, Ba 29%"}, {"frequency_cm-1": 54, "symmetry": "B1g", "relative_intensity": null, "raman_active": true, "kinetic_energy": "Ba 72%, S 18%"}, {"frequency_cm-1": 55, "symmetry": "Ag", "relative_intensity": null, "raman_active": true, "kinetic_energy": "Zn 56%, S 40%"}, {"frequency_cm-1": 67, "symmetry": "B2g", "relative_intensity": null, "raman_active": true, "kinetic_energy": "Ba 59%, Zn 27%"}, {"frequency_cm-1": 72, "symmetry": "Au", "relative_intensity": null, "raman_active": false, "kinetic_energy": "Ba 52%, Zn 35%"}, {"frequency_cm-1": 72, "symmetry": "B1g", "relative_intensity": null, "raman_active": true, "kinetic_energy": "Zn 71%, S 19%"}, {"frequency_cm-1": 76, "symmetry": "B1u (∥ c)", "relative_intensity": 0, "raman_active": false, "kinetic_energy": "Ba 88%"}, {"frequency_cm-1": 77, "symmetry": "B2g", "relative_intensity": null, "raman_active": true, "kinetic_energy": "Ba 91%"}, {"frequency_cm-1": 79, "symmetry": "B2u (∥ b)", "relative_intensity": 0, "raman_active": false, "kinetic_energy": "Zn 55%, Ba 28%, S 18%"}, {"frequency_cm-1": 79, "symmetry": "B3g", "relative_intensity": null, "raman_active": true, "kinetic_energy": "Ba 61%, Zn 30%"}, {"frequency_cm-1": 88, "symmetry": "Ag", "relative_intensity": null, "raman_active": true, "kinetic_energy": "Ba 82%"}, {"frequency_cm-1": 90, "symmetry": "B1u (∥ c)", "relative_intensity": 0, "raman_active": false, "kinetic_energy": "S 86%"}, {"frequency_cm-1": 96, "symmetry": "B3g", "relative_intensity": null, "raman_active": true, "kinetic_energy": "Zn 52%, Ba 39%"}, {"frequency_cm-1": 96, "symmetry": "Au", "relative_intensity": null, "raman_active": false, "kinetic_energy": "Ba 47%, Zn 45%"}, {"frequency_cm-1": 100, "symmetry": "B2g", "relative_intensity": null, "raman_active": true, "kinetic_energy": "Zn 41%, Ba 33%, S 26%"}, {"frequency_cm-1": 100, "symmetry": "B3u (∥ a)", "relative_intensity": 0, "raman_active": false, "kinetic_energy": "Ba 90%"}, {"frequency_cm-1": 102, "symmetry": "B3u (∥ a)", "relative_intensity": 19, "raman_active": false, "kinetic_energy": "Zn 54%, S 40%"}, {"frequency_cm-1": 116, "symmetry": "B1u (∥ c)", "relative_intensity": 12, "raman_active": false, "kinetic_energy": "Ba 44%, Zn 41%, S 15%"}, {"frequency_cm-1": 122, "symmetry": "B2g", "relative_intensity": null, "raman_active": true, "kinetic_energy": "S 82%, Zn 17%"}, {"frequency_cm-1": 125, "symmetry": "Ag", "relative_intensity": null, "raman_active": true, "kinetic_energy": "S 70%, Zn 24%"}, {"frequency_cm-1": 145, "symmetry": "Au", "relative_intensity": null, "raman_active": false, "kinetic_energy": "S 100%"}, {"frequency_cm-1": 145, "symmetry": "B3g", "relative_intensity": null, "raman_active": true, "kinetic_energy": "S 100%"}, {"frequency_cm-1": 163, "symmetry": "B3u (∥ a)", "relative_intensity": 2, "raman_active": false, "kinetic_energy": "Zn 75%, S 18%"}, {"frequency_cm-1": 165, "symmetry": "B1g", "relative_intensity": null, "raman_active": true, "kinetic_energy": "S 83%, Ba 17%"}, {"frequency_cm-1": 165, "symmetry": "B2u (∥ b)", "relative_intensity": 58, "raman_active": false, "kinetic_energy": "S 79%, Ba 21%"}, {"frequency_cm-1": 172, "symmetry": "B1u (∥ c)", "relative_intensity": 0, "raman_active": false, "kinetic_energy": "Zn 87%"}, {"frequency_cm-1": 173, "symmetry": "Ag", "relative_intensity": null, "raman_active": true, "kinetic_energy": "Zn 52%, S 29%, Ba 18%"}, {"frequency_cm-1": 174, "symmetry": "B2g", "relative_intensity": null, "raman_active": true, "kinetic_energy": "Zn 77%, S 16%"}, {"frequency_cm-1": 180, "symmetry": "B3u (∥ a)", "relative_intensity": 38, "raman_active": false, "kinetic_energy": "S 85%"}, {"frequency_cm-1": 180, "symmetry": "Ag", "relative_intensity": null, "raman_active": true, "kinetic_energy": "S 81%"}, {"frequency_cm-1": 212, "symmetry": "B1u (∥ c)", "relative_intensity": 100, "raman_active": false, "kinetic_energy": "S 76%, Zn 19%"}, {"frequency_cm-1": 238, "symmetry": "B2g", "relative_intensity": null, "raman_active": true, "kinetic_energy": "S 89%"}, {"frequency_cm-1": 260, "symmetry": "B1u (∥ c)", "relative_intensity": 11, "raman_active": false, "kinetic_energy": "S 92%"}, {"frequency_cm-1": 266, "symmetry": "Ag", "relative_intensity": null, "raman_active": true, "kinetic_energy": "S 75%, Zn 25%", "motion": "stretches Zn–S"}, {"frequency_cm-1": 273, "symmetry": "B2u (∥ b)", "relative_intensity": 92, "raman_active": false, "kinetic_energy": "S 79%, Zn 21%", "motion": "stretches Zn–S"}, {"frequency_cm-1": 273, "symmetry": "Au", "relative_intensity": null, "raman_active": false, "kinetic_energy": "S 80%, Zn 20%", "motion": "stretches Zn–S"}, {"frequency_cm-1": 274, "symmetry": "B2g", "relative_intensity": null, "raman_active": true, "kinetic_energy": "S 81%, Zn 17%"}, {"frequency_cm-1": 279, "symmetry": "B1g", "relative_intensity": null, "raman_active": true, "kinetic_energy": "S 81%, Zn 19%", "motion": "stretches Zn–S"}, {"frequency_cm-1": 280, "symmetry": "B3g", "relative_intensity": null, "raman_active": true, "kinetic_energy": "S 82%, Zn 18%", "motion": "stretches Zn–S"}, {"frequency_cm-1": 292, "symmetry": "B3u (∥ a)", "relative_intensity": 27, "raman_active": false, "kinetic_energy": "S 84%", "motion": "stretches Zn–S"}, {"frequency_cm-1": 295, "symmetry": "Ag", "relative_intensity": null, "raman_active": true, "kinetic_energy": "S 88%", "motion": "stretches Zn–S"}, {"frequency_cm-1": 298, "symmetry": "B3u (∥ a)", "relative_intensity": 33, "raman_active": false, "kinetic_energy": "S 81%, Zn 17%", "motion": "stretches Zn–S"}, {"frequency_cm-1": 380, "symmetry": "B1u (∥ c)", "relative_intensity": 11, "raman_active": false, "kinetic_energy": "S 92%", "motion": "stretches Zn–S"}, {"frequency_cm-1": 385, "symmetry": "B2g", "relative_intensity": null, "raman_active": true, "kinetic_energy": "S 90%", "motion": "stretches Zn–S"}]}, "ground_state": {"method": "r²SCAN+rVV10", "program": "dft", "energy_above_hull_meV_per_atom": 27, "magnetic_order": "none"}, "notes_on_the_results": {"notes": ["The second strongest line, at 273 cm⁻¹, is 92% as strong as the strongest, so a small error could make them change places.", "The Born charges, as means over directions and each element's atoms, are 2.69 for Ba, 2.10 for Zn and −2.39 for S. A line's dipole needn't follow from the mean Born charges, since their principal values run from −3.12 to −1.68 for S.", "The polar mode at 29 cm⁻¹ is so soft that a small error in the forces would move it far.", "The lowest vibration at Γ, at 17 cm⁻¹, is too near zero to tell whether the crystal would distort."]}, "run_times": {"this_property": ["r²SCAN+rVV10 finite-difference Γ-point phonons with their ground state (16 atoms, 48 k-points): 7 s on one H100 GPU.", "r²SCAN DFPT permittivity and Born charges with their ground state (16 atoms, 48 k-points, further k-points of its own for the field's response): 26 s on 16 vCPUs (AMD EPYC).", "Together these used 6.9 vCPU-minutes and 7 s of an H100."]}}